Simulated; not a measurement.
{"formula": "SrCaNi", "space_group": "P2_1/m", "property": "magnetic moments under pressure", "method": {"name": "r²SCAN+rVV10, from cells of slightly less and more volume with the shape and atoms relaxed, at 0 K", "program": "dft", "known_error": "In our tests of r²SCAN on three strongly magnetic metals, the net moment's fall with pressure was within 12% of the measured one in two of them, but three times too small in YFe₂, and in 29 crystals whose d ln m/d ln V was 1 or more, another meta-GGA found no magnetic order in half, and typically differed by a factor of two in the rest."}, "notes": ["Its molecules, chains or layers are only weakly bound to one another, so the modulus, and any slope per GPa, is rough."], "caution": "Some of these results are doubtful; see the notes after them.", "values": {"log_moment_slope_with_log_volume": null, "hydrostatic_bulk_modulus_GPa": 10.2}, "structure": {"cell": {"a": 6.64, "b": 4.048, "c": 7.997, "beta": 111.64}, "sites": [["Sr", "2e", 0.2502, 0.25, 0.1986], ["Ca", "2e", 0.2225, 0.25, 0.6983], ["Ni", "2e", 0.5841, 0.25, 0.0198]], "relaxed_in": "r²SCAN+rVV10", "starting_structure": "a calculated one from the Alexandria database"}, "ground_state": {"method": "r²SCAN+rVV10", "program": "dft", "energy_above_hull_meV_per_atom": 81, "magnetic_order": "antiferromagnetic", "kind_of_order_is_decided_in_this_method": false}, "notes_on_the_results": {"notes": ["With 2% less and more volume (steps of 0.02 in ln V), and the shape and atoms relaxed, in the same magnetic order, the pressure changes by +0.17 and −0.23 GPa, which is a bulk modulus of 10.2 GPa. Each 1% of volume changes a by 0.95%, b by 0.10% and c by 0.18%, and the angles too.", "The integral of the spin density's size, which is 0.24 μB per atom, changes by +4.74% when squeezed and by +2.74% when stretched. Those make no single slope, as where the spin state changes. The squeezed side alone gives a d ln m/d ln V of −2.37 and the stretched side 1.37, and neither counts as a result.", "Its elastic constants give a hydrostatic bulk modulus of 9.4 GPa instead, so the modulus and any slopes are rough.", "The remaining notes are on the crystal's structure and ground state.", "Another structure of this formula, one from Alexandria in space group P2_1/m too but with its atoms arranged differently, lies 36 meV per atom below the crystal.", "The magnetic order is undecided, since the lowest states are too close to rank with confidence. DFT often gives a metal weak moments that the real one lacks, so this one's may not be real."]}, "run_times": {"this_property": ["r²SCAN+rVV10 relaxation in a fixed cell, 9 runs (12 atoms, 216 k-points, spin-polarised): from 38 s (2 steps) to 4.0 min (4 steps) on 16 vCPUs, summing to 23 min."]}}